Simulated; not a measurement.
{"formula": "ZrTiCo2", "space_group": "Fm-3m", "property": "orbital make-up of the electronic states", "method": {"name": "r²SCAN, with Löwdin's projections of the states", "program": "our DFT code", "known_error": "In our tests on 61 crystals, our DFT code and VASP agreed within 0.05 eV on a centre and 1 point on a share nine times in ten, but another choice of orbitals often changes a share by 10 to 60% of itself, and typically moves a centre by 0.1 eV, or by 0.3 for an early metal's d and 0.7 for a metal's p."}, "notes": ["Our DFT code projects the states on free atoms' orbitals, made orthogonal by Löwdin's method, and our own script averages over energy, so counts and shares are approximate.", "A shell's centre is the mean energy of the middle 80% of its filled states, over all its element's atoms, and its marks are the means around their 10% and 90% points. Its count includes its share of the bonds, so a formally empty shell has one too.", "Energies are from the Fermi level, and states are counted down to −12 eV, or −17 for Zr 4d and Ti 3d. A shell may have gaps between its marks, so its centre is a mean and needn't be a level. Weight in a distant band can pull a mark far out, and the centre too.", "Densities of states are of both spins, and are converged to about 5%, except beside narrow peaks and in dips. Those at the Fermi level are averaged over about 0.1 eV, so beside a steep edge they take in its tail.", "The rest of the states lies in shells that aren't named, such as most elements' outer s, or in no orbital, as between the atoms. Most metals' empty p shells aren't projected on, so their neighbours' counts and shares take in part of that weight.", "The remaining notes are on the crystal's structure and ground state.", "r²SCAN puts the magnetic metals Cr, Fe and Co too low in energy beside many of their compounds, so one that has been made can seem unstable, most of all where that element is among its competing phases.", "r²SCAN can give a metal moments that are too large, or that the real one lacks, and can choose the wrong order."], "values": {"filled_shells": {"Zr 4d": {"electrons_per_atom": 3.3, "centre_eV": -2.59, "lower_mark_eV": -4.4, "upper_mark_eV": -0.7}, "Ti 3d": {"electrons_per_atom": 2.8, "centre_eV": -2.13, "lower_mark_eV": -4.0, "upper_mark_eV": -0.5}, "Co 3d": {"electrons_per_atom": 7.8, "centre_eV": -2.54, "lower_mark_eV": -3.9, "upper_mark_eV": -1.4}}, "states_at_the_fermi_level_per_eV_per_atom": 0.54, "mean_states_per_eV_per_atom_in_ranges_from_the_fermi_level": {"−1.5 to 0 eV": 0.76, "−0.3 to 0 eV": 0.53, "0 to 0.3 eV": 0.65, "0 to 1.5 eV": 1.36}, "shares_at_the_fermi_level_percent": {"Ti 3d": 37, "Zr 4d": 26, "Co 3d": 18, "the rest": 18}, "states_at_the_fermi_level_per_eV_per_atom_of_its_element": {"Zr 4d": 0.57, "Ti 3d": 0.8, "Co 3d": 0.2}}, "structure": {"cell": {"a": 6.214}, "sites": [["Zr", "4a", 0, 0, 0], ["Ti", "4b", 0.5, 0.5, 0.5], ["Co", "8c", 0.25, 0.25, 0.25]], "relaxed_in": "r²SCAN", "starting_structure": "a calculated one from the Alexandria database"}, "ground_state": {"method": "r²SCAN", "program": "our DFT code", "energy_above_hull_meV_per_atom": 40, "magnetic_order": "ferromagnetic"}, "notes_on_the_results": {"notes": ["Within 1.5 eV of the Fermi level the density of states, per eV and atom and averaged over about 0.1 eV, is highest (3.18) at +1.20 eV. It stays above half of that from +1.02 to +1.48 eV. Within 1.5 eV of the Fermi level it is lowest (0.45) at −0.35 eV.", "The remaining notes are on the crystal's structure and ground state.", "The crystal's relaxation began in space group Pmmn with 8 atoms in the primitive cell, and ended within 0.03 Å of the higher symmetry of space group Fm-3m."]}, "run_times": {"this_property": ["Our DFT code, r²SCAN single point with density of states (8 atoms, 384 k-points, 2,475-point k-mesh for the density of states, spin-polarised): 3.5 min on 16 vCPUs (Intel Xeon)."]}}